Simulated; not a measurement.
{"formula": "AuGa2", "space_group": "Fm-3m", "property": "a first look at the mean thermal expansion and, from orthorhombic up, each axis's", "method": {"name": "quasi-harmonic phonons in a learned potential, starting from the crystal as relaxed in r²SCAN", "program": "the learned potential PET-MAD", "settings": {"potential": "PET-MAD"}, "run_in": "PET-MAD", "by_quantity": ["bulk modulus: PET-MAD, Reuss's bound at 300 K, on a structure that the potential relaxed and DFT didn't", "Grüneisen parameter, linear thermal expansion: PET-MAD, quasi-harmonic to first order, on a structure that the potential relaxed and DFT didn't, at 300 K", "heat capacity: PET-MAD, quasi-harmonic to first order, at constant pressure, on a structure that the potential relaxed and DFT didn't, at 300 K", "mean linear thermal expansion: PET-MAD, quasi-harmonic to first order, on a structure that the potential relaxed and DFT didn't"], "in_general": "The potential, not DFT, relaxes the crystal, whose phonons are calculated with it pulled and pushed. Grüneisen's relation gives the expansion, at the volume of 0 K. A potential's phonons can change erratically with strain. Which axis expands most is often wrong. The potential gives the forces and stresses. Our own scripts relax the crystal and take its compliance and force constants by finite differences, phonopy interpolates those, and the scripts sum over the modes.", "caveats": ["This first-order formula was chosen here over the full quasi-harmonic one because it matched measured expansions better, and this crystal may have been among those compared."]}, "structure": {"cell": {"a": 6.099}, "sites": [["Au", "4a", 0, 0, 0], ["Ga", "8c", 0.25, 0.25, 0.25]], "relaxed_in": "r²SCAN", "starting_structure": "a measured one from the Crystallography Open Database"}, "values": {"mean_linear_thermal_expansion_at_300_K_by_a_learned_potential_in_10⁻⁶/K": 13.7, "mean_linear_thermal_expansion_from_300_to_1000_K_by_a_learned_potential_in_10⁻⁶/K": 14.0, "mean_Grüneisen_parameter_at_300_K_by_a_learned_potential": 1.67, "thermal_pressure_coefficient_at_300_K_by_a_learned_potential_in_MPa/K": 3.55, "Reuss_bulk_modulus_at_300_K_by_a_learned_potential_in_GPa": "83.8 (and 88.1 at 0 K without vibrations)", "heat_capacity_at_constant_pressure_at_300_K_by_a_learned_potential_in_J/(K·mol_of_atoms)": 24.7, "thermal_expansion_along_a_at_300_K_by_a_learned_potential_in_10⁻⁶/K": 13.7, "thermal_expansion_along_b_at_300_K_by_a_learned_potential_in_10⁻⁶/K": 13.7, "thermal_expansion_along_c_at_300_K_by_a_learned_potential_in_10⁻⁶/K": 13.7}, "notes_on_the_results": {"notes": ["Thermal expansion, quasi-harmonic to first order, in the learned potential PET-MAD, which learned r²SCAN. The potential itself relaxed the crystal, to 18.85 Å³ per atom, and every value here is for that structure, which DFT didn't relax. The phonons are on a dense mesh, with the crystal pulled and pushed a little. It leaves out electrons, spins, defects, melting and other changes of phase, and any anharmonicity beyond the modes' shift with strain.", "At 300 K the mean linear coefficient is 13.7 × 10⁻⁶/K. The mean coefficient is 10.3 at 100 K, 13.0 at 200 K, 13.9 at 400 K, 14.0 at 500 K, 14.1 at 700 K and 14.1 at 1000 K, and averages 14.0 from 300 to 1000 K. The modes and the stiffness are kept as at 0 K, so a real crystal's coefficient usually rises further when hot.", "At 300 K the coefficient is the mean Grüneisen parameter, 1.67, times the heat capacity, 2.12 J/(K cm³), over three times the bulk modulus, 86.7 GPa by Reuss's bound, all at the volume that zero-point motion gives at 0 K. The first two multiply to the thermal pressure coefficient, by which the pressure rises at fixed volume: 3.55 MPa/K.", "The lowest third of the modes, at 57 cm⁻¹ on average and with 73% of their kinetic energy on Au, have a Grüneisen parameter of 0.61, and add 1.7 × 10⁻⁶/K to the mean coefficient. For the middle third (126 cm⁻¹, 93% on Ga) those are 2.35 and 6.4, and for the highest (168 cm⁻¹, 80% on Ga) 2.09 and 5.6.", "Zero-point motion changes the static crystal's volume by +0.42%, and warming to 300 K by a further +0.91%. That takes the bulk modulus from the static crystal's 88.1 GPa to 83.8. The heat capacity at 300 K is 24.2 J/(K·mol of atoms) at constant volume, and 24.7 at constant pressure."]}, "run_times": {"this_calculation": ["The learned potential PET-MAD, relaxation (3 atoms): 16 s on 4 vCPUs (AMD EPYC).", "The learned potential PET-MAD, relaxation, and quasi-harmonic phonons in supercells (3-atom unit cell): 40 s on 4 vCPUs (AMD EPYC).", "Together these used 3.7 vCPU-minutes."]}}